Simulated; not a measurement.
{"formula": "NiPtZn6", "space_group": "Fmmm", "property": "orbital make-up of the electronic states", "method": {"name": "r²SCAN, with Löwdin's projections of the states", "program": "our DFT code", "known_error": "In our tests on 61 crystals, our DFT code and VASP agreed within 0.05 eV on a centre and 1 point on a share nine times in ten, but another choice of orbitals often changes a share by 10 to 60% of itself, and typically moves a centre by 0.1 eV, or by 0.3 for an early metal's d and 0.7 for a metal's p."}, "notes": ["Our DFT code projects the states on free atoms' orbitals, made orthogonal by Löwdin's method, and our own script averages over energy, so counts and shares are approximate.", "A shell's centre is the mean energy of the middle 80% of its filled states, over all its element's atoms, and its marks are the means around their 10% and 90% points. Its count includes its share of the bonds, so a formally empty shell has one too.", "In our tests against measurement (in arXiv:1505.05245 and arXiv:2007.11150), r²SCAN put the d states of Zn and Cd 1.6 to 3.2 eV too high.", "Energies are from the Fermi level, and states are counted down to −12 eV, or −17 for Zn 3d. A shell may have gaps between its marks, so its centre is a mean and needn't be a level. Weight in a distant band can pull a mark far out, and the centre too.", "Densities of states are of both spins, and are converged to about 5%, except beside narrow peaks and in dips. Those at the Fermi level are averaged over about 0.1 eV, so beside a steep edge they take in its tail.", "These states are calculated without spin–orbit coupling, which would split Pt 5d."], "caution": "Some of these results are doubtful; see the notes after them.", "values": {"filled_shells": {"Ni 3d": {"electrons_per_atom": 9.1, "centre_eV": -1.66, "lower_mark_eV": -3.2, "upper_mark_eV": -0.9}, "Pt 5d": {"electrons_per_atom": 9.4, "centre_eV": -3.78, "lower_mark_eV": -6.3, "upper_mark_eV": -1.8}, "Zn 3d": {"electrons_per_atom": 10.0, "centre_eV": -7.83, "lower_mark_eV": -8.5, "upper_mark_eV": -7.2}}, "states_at_the_fermi_level_per_eV_per_atom": 0.3, "mean_states_per_eV_per_atom_in_ranges_from_the_fermi_level": {"−1.5 to 0 eV": 0.61, "−0.3 to 0 eV": 0.34, "0 to 0.3 eV": 0.29, "0 to 1.5 eV": 0.27}, "shares_at_the_fermi_level_percent": {"Ni 3d": 20, "Pt 5d": 7, "Zn 3d": 2, "the rest": 70}, "states_at_the_fermi_level_per_eV_per_atom_of_its_element": {"Ni 3d": 0.49, "Pt 5d": 0.18, "Zn 3d": 0.008}}, "structure": {"cell": {"a": 5.468, "b": 7.383, "c": 10.656}, "sites": [["Ni", "4a", 0, 0, 0], ["Pt", "4b", 0, 0, 0.5], ["Zn", "8i", 0, 0, 0.2447], ["Zn", "16j", 0.25, 0.25, 0.1205]], "relaxed_in": "r²SCAN", "starting_structure": "a calculated one from the Alexandria database"}, "ground_state": {"method": "r²SCAN", "program": "our DFT code", "energy_above_hull_meV_per_atom": 86, "magnetic_order": "none"}, "notes_on_the_results": {"notes": ["Within 1.5 eV of the Fermi level the density of states, per eV and atom and averaged over about 0.1 eV, is highest (1.37) at −1.35 eV. It stays above half of that from −2.08 to −1.07 eV, which reaches beyond those 1.5 eV. Within 1.5 eV of the Fermi level it is lowest (0.18) at the upper end of that range.", "The rest of the states lies in shells that aren't named, such as most elements' outer s, or in no orbital, as between the atoms. At the Fermi level it is so large that the named shells are a poor description. Most metals' empty p shells aren't projected on, so their neighbours' counts and shares take in part of that weight."]}, "run_times": {"this_property": ["Our DFT code, r²SCAN single point with density of states (8 atoms, 9×9×9 k-mesh, 16×16×16 k-mesh for the density of states): 23 s on 16 vCPUs (AMD EPYC)."]}}